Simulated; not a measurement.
{"formula": "RbMn3O6", "space_group": "C2/m", "property": "magnetic ground state among collinear orders", "method": {"name": "r²SCAN+U (U = 1.7 eV on Mn)", "program": "dft", "known_error": "On oxides and halides with a U in our tests, it told rightly whether a magnet has a net moment or is an antiferromagnet in 158 of 184, missed measured ordered moments by 0.3 μB on average, and gave an order to 10 of 11 that really have none. Its competing phases and elements may have used any of our builds. Put on one zero, their energies agreed within 0.13 meV per atom in nine of ten, but about one magnetic run in fifty ended in another state."}, "notes": ["The moments are spins alone, and a site's is that within a sphere whose radius is about 0.4 of its atom's shortest bond.", "A label such as Mn1 counts that element's sites, in the structure's order.", "In our tests on oxides, the gap in r²SCAN with a U missed measured ones by 0.5 eV on average, and was about as often too wide as too narrow."], "caution": "Some of these results are doubtful; see the notes after them.", "structure": {"cell": {"a": 5.135, "b": 8.564, "c": 7.071, "beta": 106.46}, "sites": [["Rb", "2a", 0, 0, 0], ["Mn", "2d", 0, 0.5, 0.5], ["Mn", "4h", 0, 0.1651, 0.5], ["O", "4i", 0.1907, 0, 0.6538], ["O", "8j", 0.2278, 0.3316, 0.6403]], "relaxed_in": "r²SCAN+U (U = 1.7 eV on Mn)", "starting_structure": "a calculated one, made by putting other elements into a structure from the Materials Project or the Crystallography Open Database and relaxing it with the learned potential PET-OMat"}, "values": {"magnetic_order": "antiferromagnetic", "kind_of_order_is_decided_in_this_method": true, "net_moment_μB_per_formula_unit": 0.0, "site_moments_μB": {"Mn1": [3.37, -3.37], "Mn2": [2.62, -2.62], "O1": [0.04, -0.04], "O2": [0.03, -0.03]}, "list_of_orders": [{"order": "the ground state's order (spins opposed in none of the Mn2–Mn2 pairs at 2.83 Å, all of the Mn1–Mn2 pairs at 2.88 Å, all at 6.95 Å and all of the Mn1–Mn1 pairs at 7.08 Å)", "energy_meV_per_magnetic_atom": -7.8}, {"order": "spins opposed in none of the Mn2–Mn2 pairs at 2.83 Å, all of the Mn1–Mn2 pairs at 2.88 Å, none at 6.95 Å and none of the Mn1–Mn1 pairs at 7.08 Å", "energy_meV_per_magnetic_atom": -7.7}, {"order": "spins opposed in all of the Mn2–Mn2 pairs at 2.83 Å, all of the Mn1–Mn2 pairs at 2.88 Å, half at 6.95 Å and none of the Mn1–Mn1 pairs at 7.08 Å", "energy_meV_per_magnetic_atom": -0.3}, {"order": "parallel spins", "energy_meV_per_magnetic_atom": 0}]}, "ground_state": {"method": "r²SCAN+U", "program": "dft", "energy_above_hull_meV_per_atom": 0}, "notes_on_the_results": {"notes": ["By their coarse meshes of k-points, the list's energies can be several meV off.", "Spins are parallel out to 2.83 Å, and opposed in all of the Mn1–Mn2 pairs at 2.87 Å and in none at 2.93 Å.", "This is the lowest state found from 14 collinear starts. The list's distances and energies, per Mn, are from rougher runs with fewer k-points, on the structure relaxed from parallel spins. With the two compared states relaxed and with the full k-points, this state lies 8.6 meV per Mn below parallel spins. The list leaves out further states, from −0.3 up.", "The electrons with a U may settle in several states, and this is the lowest that a search found in this cell."]}}